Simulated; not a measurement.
{"formula": "Ba2AuAl3", "space_group": "Fmmm", "property": "Bader charges", "method": {"name": "r²SCAN, with Bader's analysis of the density", "program": "our DFT code", "known_error": "In our tests on over 100 crystals, our DFT code's and VASP's mean charges of an element differed by 0.01 e in the median, and by about 0.3 e at most, in perchlorates, where our DFT code's match a calculation with all the electrons."}, "notes": ["A Bader charge is not an oxidation state: in a salt it's usually smaller, and in an alloy it also counts how the atoms share the space.", "Our own script averages the atoms' charges, and gives any maximum of the density on a bond between two like atoms of a non-metal or metalloid to those atoms.", "Electrons between the atoms, as in an electride, count as an atom's unless the density has a maximum there.", "The values leave out spin–orbit coupling."], "values": {"mean_charges_e": {"Ba": 1.23, "Au": -2.1, "Al": -0.12}, "mean_basin_volumes_Å3": {"Ba": 30.3, "Au": 40.4, "Al": 27.2}}, "structure": {"cell": {"a": 9.064, "b": 10.347, "c": 15.589}, "sites": [["Ba", "8f", 0.25, 0.25, 0.25], ["Ba", "8h", 0, 0.2421, 0], ["Au", "8i", 0, 0, 0.1659], ["Al", "8i", 0, 0, 0.3308], ["Al", "16n", 0.2491, 0, 0.0849]], "relaxed_in": "r²SCAN", "starting_structure": "a calculated one from the Alexandria database"}, "ground_state": {"method": "r²SCAN", "program": "our DFT code", "energy_above_hull_meV_per_atom": 100, "magnetic_order": "none"}, "run_times": {"this_property": ["Our DFT code, r²SCAN single point with Bader charges (12 atoms, 245 k-points): 11 s on 16 vCPUs (AMD EPYC)."]}}